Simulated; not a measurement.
{"formula": "TiSi", "space_group": "Pnma", "property": "orbital make-up of the electronic states", "method": {"name": "r²SCAN, with Löwdin's projections of the states", "program": "our DFT code", "known_error": "In our tests on 61 crystals, our DFT code and VASP agreed within 0.05 eV on a centre and 1 point on a share nine times in ten, but another choice of orbitals often changes a share by 10 to 60% of itself, and typically moves a centre by 0.1 eV, or by 0.3 for an early metal's d and 0.7 for a metal's p."}, "notes": ["Our DFT code projects the states on free atoms' orbitals, made orthogonal by Löwdin's method, and our own script averages over energy, so counts and shares are approximate.", "A shell's centre is the mean energy of the middle 80% of its filled states, over all its element's atoms, and its marks are the means around their 10% and 90% points. Its count includes its share of the bonds, so a formally empty shell has one too.", "Energies are from the Fermi level, and states are counted down to −17 eV. A shell may have gaps between its marks, so its centre is a mean and needn't be a level. Weight in a distant band can pull a mark far out, and the centre too.", "Densities of states are of both spins, and are converged to about 5%, except beside narrow peaks and in dips. Those at the Fermi level are averaged over about 0.1 eV, so beside a steep edge they take in its tail.", "The rest of the states lies in shells that aren't named, such as most elements' outer s, or in no orbital, as between the atoms. Most metals' empty p shells aren't projected on, so their neighbours' counts and shares take in part of that weight."], "structure": {"cell": {"a": 6.513, "b": 3.628, "c": 4.99}, "sites": [["Ti", "4c", 0.1759, 0.25, 0.1282], ["Si", "4c", 0.044, 0.25, 0.6449]], "relaxed_in": "r²SCAN", "starting_structure": "a calculated one from the Materials Project"}, "values": {"filled_shells": {"Ti 3d": {"electrons_per_atom": 3.1, "centre_eV": -2.01, "lower_mark_eV": -5.5, "upper_mark_eV": -0.5}, "Si 3p": {"electrons_per_atom": 3.0, "centre_eV": -4.0, "lower_mark_eV": -8.1, "upper_mark_eV": -1.7}}, "states_at_the_fermi_level_per_eV_per_atom": 0.24, "mean_states_per_eV_per_atom_in_ranges_from_the_fermi_level": {"−1.5 to 0 eV": 0.54, "−0.3 to 0 eV": 0.28, "0 to 0.3 eV": 0.32, "0 to 1.5 eV": 0.69}, "shares_at_the_fermi_level_percent": {"Ti 3d": 85, "Si 3p": 9, "the rest": 7}, "states_at_the_fermi_level_per_eV_per_atom_of_its_element": {"Ti 3d": 0.41, "Si 3p": 0.042}}, "ground_state": {"method": "r²SCAN", "program": "our DFT code", "energy_above_hull_meV_per_atom": 0, "magnetic_order": "none"}, "notes_on_the_results": {"notes": ["Within 1.5 eV of the Fermi level the density of states, per eV and atom and averaged over about 0.1 eV, is highest (1.26) at +1.45 eV. Within 1.5 eV of the Fermi level it is lowest (0.21) at −0.05 eV."]}, "run_times": {"this_property": ["Our DFT code, r²SCAN single point with density of states (8 atoms, 420 k-points, 2,340-point k-mesh for the density of states): 9 s on 16 vCPUs (AMD EPYC)."]}}